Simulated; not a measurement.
{"formula": "La6CoRhIn2", "space_group": "P-1", "property": "relaxed structure and formation energy", "method": {"name": "r²SCAN", "program": "dft", "known_error": "On alloys and other crystals with few anions or none in our tests, it missed measured formation enthalpies by 0.05 eV per atom and volumes by 1.5% on average. Its competing phases and elements may have used any of our builds. Put on one zero, their energies agreed within 0.13 meV per atom in nine of ten, but about one magnetic run in fifty ended in another state."}, "notes": ["A learned potential took the relaxation's first steps, and DFT finished it. No distortion of lower symmetry was looked for, except any that an order of spins or orbitals brings, so the crystal may be unstable against one.", "The hull is built from a list of measured and predicted phases of these elements, in the same method. Most of those were relaxed by a learned potential and then loosely by DFT, which in a few left the potential's cell as it was.", "In our tests the cohesive energies of 22 transition metals missed by 0.4 eV per atom on average, and a compound carries its elements' errors in proportion.", "The states at the Fermi level are averaged over about 0.1 eV.", "A label such as La1 counts that element's sites, in the structure's order.", "Our list of phases has no other structure of this formula, so none was compared.", "r²SCAN puts the magnetic metals Cr, Fe and Co too low in energy beside many of their compounds, so one that has been made can seem unstable, most of all where that element is among its competing phases. In our tests, the formation energies of CoSb, Co₂P, Zr₂Co, HfCo₂, FeGe, FeSi and Cr₃Si lay about 0.1 to 0.2 eV per atom above measured ones, but those of Pt's alloys with Cr or Fe (CrPt₃, FePt, FePt₃ and Fe₃Pt) lay about as far below."], "structure": {"cell": {"a": 7.528, "b": 7.574, "c": 7.681, "alpha": 120.26, "beta": 118.6, "gamma": 89.76}, "sites": [["La", "2i", 0.1858, 0.7036, 0.9415], ["La", "2i", 0.2523, 0.197, 0.504], ["La", "2i", 0.2938, 0.241, 0.0533], ["Co", "1a", 0, 0, 0], ["Rh", "1e", 0.5, 0.5, 0], ["In", "2i", 0.2514, 0.746, 0.5038]], "relaxed_in": "r²SCAN", "before_relaxation": {"source": "a calculated one from the Alexandria database", "space_group": "P-1", "cell": {"a": 7.55, "b": 7.56, "c": 7.711, "alpha": 119.24, "beta": 119.02, "gamma": 90.15}, "sites": [["La", "2i", 0.1859, 0.6999, 0.9912], ["La", "2i", 0.2453, 0.2374, 0.4959], ["La", "2i", 0.3033, 0.1965, 0.0124], ["Co", "1a", 0, 0, 0], ["Rh", "1e", 0.5, 0.5, 0], ["In", "2i", 0.249, 0.7512, 0.5004]]}}, "values": {"formation_energy_eV_per_atom": -0.434, "energy_above_hull_meV_per_atom": 65, "cohesive_energy_eV_per_atom": 4.29, "band_gap_eV": 0.0, "states_at_fermi_level_per_eV_per_atom": 0.86, "unenhanced_sommerfeld_coefficient_mJ_per_K2_per_mol_of_atoms": 2.02, "density_g_per_cm3": 6.45, "volume_Å3_per_atom": 31.54, "magnetic_order": "none", "dimensions_of_bonding": 3, "is_polar": false, "nearest_neighbours_Å": {"La–Co": 2.6, "La–Rh": 2.77, "La–In": 3.42}, "neighbours": {"La1": "1 Co at 2.60 Å, 1 Rh at 2.80 Å (Co–La–Rh 162°), 3 In (1 at 3.42, 1 at 3.78 and 1 at 3.95 Å) and 8 La at 3.65 to 4.02 Å", "La2": "1 Rh at 2.77 Å, 1 Co at 2.83 Å (Rh–La–Co 163°), 4 In at 3.42 to 4.16 Å and 8 La at 3.79 to 4.02 Å", "La3": "1 Co at 2.61 Å, 1 Rh at 2.80 Å (Co–La–Rh 162°), 3 In (1 at 3.44, 1 at 3.80 and 1 at 3.84 Å) and 8 La at 3.65 to 4.00 Å", "Co": "6 La (2 at 2.60, 2 at 2.61 and 2 at 2.83 Å) [octahedron]", "Rh": "6 La (2 at 2.77 and 4 at 2.80 Å) [octahedron]", "In": "10 La at 3.42 to 4.16 Å"}, "lowest_mixture_of_other_formulas": [{"formula": "La8RhIn3", "space_group": "P6_3mc", "share_of_atoms": 0.764, "formation_energy_eV_per_atom": -0.547, "structure_is_by_analogy": true}, {"formula": "La15Rh5In2", "space_group": "R3m", "share_of_atoms": 0.1, "formation_energy_eV_per_atom": -0.576, "structure_is_by_analogy": true}, {"formula": "Co", "share_of_atoms": 0.1}, {"formula": "La5Rh3", "space_group": "P-1", "share_of_atoms": 0.036, "formation_energy_eV_per_atom": -0.67, "structure_is_from": "Alexandria"}], "energy_above_that_mixture_meV_per_atom": 65}, "notes_on_the_results": {"notes": ["The formation energy is relative to double hcp La, ferromagnetic fcc Co (lower in r²SCAN than its usual form), fcc Rh and tetragonal In.", "No lower state came from starting with parallel or opposed spins."]}, "run_times": {"relaxation_and_ground_state": ["The learned potential PET-OMat, first guess at the structure, which DFT may not use (10 atoms): 9 s on 4 vCPUs (AMD EPYC).", "r²SCAN single point (10 atoms, 3×3×3 k-mesh, spin-polarised): 35 s on 4 vCPUs (AMD EPYC).", "r²SCAN single point, 13 runs (10 atoms): from 11 s (150 k-points, light settings) to 56 s (150 k-points, spin-polarised, light settings) on 16 vCPUs (AMD EPYC), summing to 7.1 min.", "r²SCAN relaxation (10 atoms, 5×5×5 k-mesh, 17 steps): 73 s on 16 vCPUs (AMD EPYC).", "r²SCAN single point with band energies (10 atoms, 150 k-points, bands at 421 k-points): 30 s on 16 vCPUs (AMD EPYC).", "Together these used 2.4 vCPU-hours."]}}